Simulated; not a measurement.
{"formula": "ScZrCu4Al2", "space_group": "P4/mmm", "property": "Bader charges", "method": {"name": "r²SCAN, with Bader's analysis of the density", "program": "our DFT code", "known_error": "In our tests on over 100 crystals, our DFT code's and VASP's mean charges of an element differed by 0.01 e in the median, and by about 0.3 e at most, in perchlorates, where our DFT code's match a calculation with all the electrons."}, "notes": ["Sites are numbered by element in the order of the structure's list, and are given only where an element's atoms differ by 0.05 e or more.", "A Bader charge is not an oxidation state: in a salt it's usually smaller, and in an alloy it also counts how the atoms share the space.", "Our own script averages the atoms' charges, and gives any maximum of the density on a bond between two like atoms of a non-metal or metalloid to those atoms.", "Electrons between the atoms, as in an electride, count as an atom's unless the density has a maximum there."], "values": {"mean_charges_e": {"Sc": 1.49, "Zr": 1.46, "Cu": -1.16, "Al": 0.84}, "charges_of_unlike_sites_e": {"Al1": 0.77, "Al2": 0.91}, "mean_basin_volumes_Å3": {"Sc": 10.4, "Zr": 13.7, "Cu": 17.6, "Al": 11.6}}, "structure": {"cell": {"a": 4.362, "c": 6.197}, "sites": [["Sc", "1a", 0, 0, 0], ["Zr", "1d", 0.5, 0.5, 0.5], ["Cu", "4i", 0, 0.5, 0.2455], ["Al", "1b", 0, 0, 0.5], ["Al", "1c", 0.5, 0.5, 0]], "relaxed_in": "r²SCAN", "starting_structure": "a calculated one from the Open Quantum Materials Database"}, "ground_state": {"method": "r²SCAN", "program": "our DFT code", "energy_above_hull_meV_per_atom": 0, "magnetic_order": "none"}, "run_times": {"this_property": ["Our DFT code, r²SCAN single point with Bader charges (8 atoms, 720 k-points): 25 s on 4 vCPUs (AMD EPYC)."]}}